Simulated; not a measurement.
{"formula": "Cd3ZnO4", "space_group": "Cmmm", "property": "refractive index and optical absorption", "method": {"name": "r²SCAN by independent particles, moved to HSE06's gap, without excitons, local fields, phonons or spin–orbit coupling", "program": "dft"}, "notes": ["Optical spectrum by independent particles, in the DFT code with r²SCAN, without excitons, local fields, phonons or spin–orbit coupling. Every transition is moved up by 0.82 eV, which makes the least direct gap 0.92 eV, as in HSE06. That is also its band gap.", "The remaining notes are on the crystal's structure and ground state.", "The gap of an oxide of Zn, Cd, In or tetravalent Sn in r²SCAN is often half the real one."], "caution": "Some of these results are doubtful; see the notes after them.", "structure": {"cell": {"a": 6.528, "b": 9.164, "c": 3.277}, "sites": [["Cd", "2a", 0, 0, 0], ["Cd", "4f", 0.25, 0.25, 0.5], ["Zn", "2b", 0.5, 0, 0], ["O", "4h", 0.2558, 0, 0.5], ["O", "4i", 0, 0.272, 0]], "relaxed_in": "r²SCAN", "starting_structure": "a calculated one from the Alexandria database"}, "values": {"refractive_index_at_589_nm": null, "onset_of_direct_absorption_at_1_per_μm_eV": null}, "ground_state": {"method": "r²SCAN", "program": "dft", "energy_above_hull_meV_per_atom": 71, "magnetic_order": "none"}, "notes_on_the_results": {"notes": ["The unshifted direct gap is under 0.15 eV. The dipoles grow as one over that gap, and a shift doesn't shrink them, so the absorption near the edge can be far too high. So none of the figures in these notes is given as a value.", "The transition across r²SCAN's least direct gap, at Γ, is forbidden or nearly so: its Kane energy 2|p|²/m is under 0.01 eV. The first one at that point whose mean Kane energy is 1 eV or more lies 1.57 eV higher.", "Averaged over polarisations, absorption reaches 1 per μm (10⁴ cm⁻¹) at 2.49 eV, which is 1.57 eV above the band gap of 0.92 eV, and 10 per μm at 3.01 eV. At 589 nm (2.10 eV) it is 0.37 per μm. Direct absorption that is under 1 per μm, but can still matter in a thick piece, begins at the least direct gap of 0.92 eV.", "Some polarisation reaches 1 per μm at 2.46 eV, and at 2.59 eV all of them do, a spread of 0.12 eV. By axis, it is first reached at 2.49 eV along a, 2.59 eV along b and 2.46 eV along c.", "Up to 8 eV, the mean ε₂, smoothed by 0.1 eV, has a peak of 3.8 at 6.1 eV.", "With the ions held, the mean permittivity is 5.08 in the static limit, for a long-wave index of 2.25 and a birefringence of 0.006. At 589 nm the mean refractive index is 2.40 (2.41 along a, 2.39 along b and 2.41 along c), with a birefringence of 0.018. That photon's energy lies above the direct gap, so the index there is the real part of a complex one, and can change fast with the wavelength. The mean index rises by 0.2423 from 656 to 486 nm, for an Abbe number of 5.8, which doesn't count, since the crystal absorbs at or near those wavelengths.", "Sunlight (AM1.5G) offers 52.1 mA/cm² above the band gap of 0.92 eV, of which a film 500 nm thick on a mirror, with no reflection at its front, absorbs 13.2. With only the radiative loss of a perfect absorber with that gap, the film's efficiency would be 7.2%.", "The shift exceeds the gap that it corrects, so the strength of the absorption near the edge is uncertain.", "The remaining notes are on the crystal's structure and ground state.", "Another structure of this formula, one from Alexandria in space group Pmn2_1, lies 9 meV per atom below the crystal."], "on_the_method": {"known_error": "Our tests don't cover a spectrum that fails its checks."}}, "run_times": {"this_property": ["HSE06 single point (8 atoms, 128 k-points): 11 s on 16 vCPUs (AMD EPYC).", "HSE06 single point with band energies (8 atoms, 128 k-points, bands at 4 k-points): 19 s on 16 vCPUs (AMD EPYC).", "r²SCAN single point with independent-particle optics, 2 runs (8 atoms, 336 k-points): 8 s (1 k-point for the optics, 10 empty bands) and 4.2 min (23 empty bands, k·p interpolation between the k-points) on 4 vCPUs (AMD EPYC).", "Together these used 25 vCPU-minutes."]}}